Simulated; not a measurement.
{"formula": "C15H10BrFO2S", "space_group": "P-1", "property": "orbital make-up of the electronic states", "method": {"name": "r²SCAN+rVV10, with Löwdin's projections of the states", "program": "our DFT code", "known_error": "In our tests on 61 crystals, our DFT code and VASP agreed within 0.05 eV on a centre and 1 point on a share nine times in ten, but another choice of orbitals often changes a share by 10 to 60% of itself, and typically moves a centre by 0.1 eV, or by 0.3 for an early metal's d and 0.7 for a metal's p."}, "notes": ["Our DFT code projects the states on free atoms' orbitals, made orthogonal by Löwdin's method, and our own script averages over energy, so counts and shares are approximate.", "A shell's centre is the mean energy of the middle 80% of its filled states, over all its element's atoms, and its marks are the means around their 10% and 90% points. Its count includes its share of the bonds, so a formally empty shell has one too.", "Energies are from the valence-band top, and states are counted down to −12 eV. A shell may have gaps between its marks, so its centre is a mean and needn't be a level. Weight in a distant band can pull a mark far out, and the centre too.", "The shares of the highest filled and the lowest empty state are means over any states that are degenerate with them. Those within 0.3 eV can differ, since a flatter band nearby can outweigh that state.", "The rest of the states lies in shells that aren't named, such as most elements' outer s, or in no orbital, as between the atoms.", "These states are calculated without spin–orbit coupling, which would split Br 4p.", "The remaining notes are on the crystal's structure and ground state.", "In a crystal of molecules, the gap in r²SCAN+rVV10 was typically 35 to 45% narrower than by G₀W₀ in our tests."], "caution": "Some of these results are doubtful; see the notes after them.", "values": {"filled_shells": {"C 2p": {"electrons_per_atom": 2.8, "centre_eV": -5.13, "lower_mark_eV": -9.8, "upper_mark_eV": -1.1}, "H 1s": {"electrons_per_atom": 0.7, "centre_eV": -6.01, "lower_mark_eV": -10.3, "upper_mark_eV": -3.5}, "O 2p": {"electrons_per_atom": 4.5, "centre_eV": -4.11, "lower_mark_eV": -8.4, "upper_mark_eV": -0.7}, "S 3p": {"electrons_per_atom": 2.8, "centre_eV": -5.05, "lower_mark_eV": -9.0, "upper_mark_eV": -0.9}, "Br 4p": {"electrons_per_atom": 5.0, "centre_eV": -2.45, "lower_mark_eV": -5.5, "upper_mark_eV": -1.0}, "F 2p": {"electrons_per_atom": 5.2, "centre_eV": -6.4, "lower_mark_eV": -9.7, "upper_mark_eV": -3.5}}, "shares_within_0.3_eV_of_the_valence_band_top_percent": {"C 2p": 60, "O 2p": 21, "S 3p": 9, "Br 4p": 4, "F 2p": 1, "H 1s": 1, "the rest": 5}, "shares_within_0.3_eV_of_the_conduction_band_bottom_percent": {"C 2p": 87, "O 2p": 5, "S 3p": 1, "F 2p": 1, "H 1s": 1, "the rest": 4}, "shares_of_the_highest_filled_state_percent": {"C 2p": 73, "O 2p": 11, "Br 4p": 6, "S 3p": 5, "F 2p": 1, "the rest": 3}, "shares_of_the_lowest_empty_state_percent": {"C 2p": 87, "O 2p": 5, "S 3p": 1, "H 1s": 1, "the rest": 5}}, "structure": {"cell": {"a": 7.866, "b": 8.063, "c": 10.806, "alpha": 92.9, "beta": 94.97, "gamma": 110.47}, "sites": [["C", "2i", 0.0114, 0.264, 0.4704], ["C", "2i", 0.025, 0.2488, 0.2419], ["C", "2i", 0.0387, 0.8376, 0.8763], ["C", "2i", 0.0578, 0.8239, 0.6534], ["C", "2i", 0.0617, 0.7321, 0.4189], ["C", "2i", 0.0853, 0.3768, 0.6714], ["C", "2i", 0.1036, 0.4293, 0.7985], ["C", "2i", 0.1857, 0.9983, 0.8931], ["C", "2i", 0.2011, 0.9874, 0.6743], ["C", "2i", 0.2387, 0.4335, 0.606], ["C", "2i", 0.267, 0.0757, 0.7909], ["C", "2i", 0.2761, 0.5358, 0.8523], ["C", "2i", 0.2999, 0.9861, 0.3012], ["C", "2i", 0.4106, 0.5413, 0.6591], ["C", "2i", 0.4278, 0.5927, 0.7855], ["H", "2i", -0.0117, 0.391, 0.8523], ["H", "2i", 0.0247, 0.2231, 0.0441], ["H", "2i", 0.1371, 0.3757, 0.2552], ["H", "2i", 0.1954, 0.9339, 0.2217], ["H", "2i", 0.2376, 0.0644, 0.9857], ["H", "2i", 0.2758, 0.0899, 0.3572], ["H", "2i", 0.3786, 0.2025, 0.7991], ["H", "2i", 0.4357, 0.0356, 0.2703], ["H", "2i", 0.4402, 0.326, 0.1668], ["H", "2i", 0.4727, 0.4201, 0.3934], ["O", "2i", 0.1941, 0.3648, 0.4847], ["O", "2i", 0.3173, 0.6675, 0.3068], ["S", "2i", 0.2963, 0.8064, 0.3954], ["Br", "2i", 0.3087, 0.6063, 0.026], ["F", "2i", 0.2761, 0.068, 0.5754]], "relaxed_in": "r²SCAN+rVV10", "starting_structure": "a measured one from the Crystallography Open Database"}, "ground_state": {"method": "r²SCAN+rVV10", "program": "our DFT code", "energy_above_hull_meV_per_atom": 273, "magnetic_order": "none"}, "notes_on_the_results": {"notes": ["What a shell has below the lowest energy that is counted, as in the 2s bands of N, O and F, is left out, so its count can be short. That limit may run through a band here, so the marks and centres of H 1s may depend on it."]}, "run_times": {"this_property": ["Our DFT code, r²SCAN+rVV10 single point with density of states (60 atoms, 48 k-points, 384-point k-mesh for the density of states): 1.9 min on 16 vCPUs (AMD EPYC)."]}}